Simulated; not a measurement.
{"fragment": "cyclo[CH2CH2CH2CH2CH]", "formula": "C5H9", "face": "IrSi(011)", "about": "Part of a network of reactions for the thermal atomic layer deposition of IrSi on itself. The slab was cut from the crystal at rev-vdW-DF2's lattice (a = 5.556, b = 3.295, c = 6.265 Å), and is 7.4 Å thick, with its lowest 50% of atoms held and Si outermost. In rev-vdW-DF2 it had the lowest surface energy, by only 1 to 3%, of 38 endings of 9 low-index faces that aren't polar, each in its smallest cell, at chemical potentials midway between those of the film's equilibria with its two neighbouring solids. In rev-vdW-DF2's tests of this slab with Cl, CO and an adatom, a finer k-mesh than the energies' moved an energy of adsorption by up to 0.03 eV (1.6%), and more held layers by 0.07 eV (4.1%), where the percentages are of those energies' mean size.", "method": "Plane-wave PAW DFT. rev-vdW-DF2 made the structures and vibrations, from starts that learned potentials proposed, and r²SCAN+rVV10, optB88-vdW and RPBE are single points on those structures. optB88-vdW is close kin to rev-vdW-DF2, so their agreement shows little, and RPBE has no dispersion, so it binds large fragments too weakly. A star marks what is adsorbed. Each fragment is alone in its cell on a clean face, where a film that grows is crowded and rough. Energies are electronic, with no zero-point energy unless they say so. The slab is Ir48Si48, with its lowest 48 atoms held, in a cell of 1.57 nm² by 25 Å, with a dipole correction. Its k-mesh is 2×2 shifted for structures and 2×2 shifted for energies, which are extrapolated from a Gaussian smearing of 0.2 eV. Each energy had a search for lower electronic states. rev-vdW-DF2's also tested for a magnet, and the other methods have spin only where it found one. Free molecules and solids were relaxed in rev-vdW-DF2 too, in cells and meshes of their own, and each method has one cutoff for them and the slab. Atoms count as bonded within 1.22 times the sum of their covalent radii plus 0.1 Å, and hollows of different stacking aren't told apart. Wavenumbers are with the slab held still, so by the reduced mass the stretch of a bond to one of its atoms is too low, by up to about half where that atom is much the lighter.", "search": "The learned potential PET-MAD relaxed 112 starts, which were made by docking it at random sites. It then tried 96 changes to the lowest. Another learned potential relaxed 144 more starts. DFT relaxed 4 of the proposed structures.", "known_errors": ["Against 9 binding energies of H, O and small molecules on Ru, Rh and Ir, derived from measurements, the mean absolute error was 0.33 eV (29% of the mean size) in rev-vdW-DF2, 0.49 (43%) in r²SCAN+rVV10, 0.33 (29%) in optB88-vdW and 0.29 (25%) in RPBE. In rev-vdW-DF2, all of them were too strong. RPBE's error is mostly that of NH₃ and two alkanes, which it binds too weakly or not at all. In rev-vdW-DF2, 7 differences between them of over 0.2 eV (0.61 on average) were 25% off, and 100% had the right sign. So rev-vdW-DF2 missed our pass mark (0.2 eV and 25%, with differences under 50% off and 85% right in sign). Trends between faces are barely tested. No measured case had a halogen, a precursor or a large ligand, or was on Mo or a compound.", "A random 75 early fragments were searched again, about three times as hard and from another seed. In rev-vdW-DF2 that found a state over 0.1 eV lower (3% of a mean formation energy) in 6 of them, by at most 0.8 eV. The larger ones among them had had about 50 to 65 starts on PET-MAD, where later ones have 112."], "first_starts_that_became_something_else_on_PET-MAD": {"cyclo[CH2CH2CH2CHCH]* + H*": 3}, "formation_energy_eV": {"reaction": "5 CH4(g) → cyclo[CH2CH2CH2CH2CH]* + 5.5 H2(g)", "rev-vdW-DF2": 2.87, "r²SCAN+rVV10": 3.19, "optB88-vdW": 2.85, "RPBE": 4.46, "range": "1.61 eV, 48% of their mean size (0.34 eV without RPBE)", "signs": "agree"}, "in_rev-vdW-DF2": {"bonded": "C to 1 Si", "bonds_to_the_slab_Å": {"C1–Si(s)": [1.92]}, "own_bonds_Å": {"C1–C3": 1.54, "C3–C6": 1.53, "C6–C9": 1.54, "C1–C12": 1.56, "C9–C12": 1.55}, "bader_charge_e": -0.6, "bader_charges_e": {"C1": -0.63, "C3": 0.04, "C6": 0.03, "C9": 0.04, "C12": 0.02}, "work_function_eV": {"clean": 4.95, "with_it": 4.7}, "largest_move_of_a_slab_atom_Å": 0.24, "poses_and_their_eV_above_it_on_the_structures_mesh": [["C to 1 Si", 0.0], ["C to 1 Si", 0.05]], "structure_Å": "C1 0.00 0.00 2.14; H2 -0.15 1.05 2.46; C3 -0.95 -0.97 2.87; H4 -1.05 -0.66 3.92; H5 -1.97 -0.98 2.44; C6 -0.24 -2.31 2.78; H7 -0.35 -2.72 1.74; H8 -0.63 -3.08 3.46; C9 1.24 -1.97 3.02; H10 1.91 -2.67 2.50; H11 1.47 -2.04 4.10; C12 1.42 -0.51 2.52; H13 2.13 -0.45 1.67; H14 1.85 0.13 3.31; Si(s) -0.28 0.06 0.24"}, "run_times": ["a search for a fragment's poses with the learned potential PET-MAD (110 atoms): 747 s on 16 vCPUs (Intel Xeon).", "relaxations with a learned potential, and not DFT (110 atoms): 20 s on one shared H100.", "rev-vdW-DF2 relaxation of a slab, 5 runs (96 to 110 atoms): 55 to 350 s each on 16 vCPUs (AMD EPYC, Intel Xeon).", "rev-vdW-DF2 single point on a slab, with a search for lower electronic states, 3 runs (96 to 110 atoms): 29 to 286 s each on 16 vCPUs (AMD EPYC).", "r²SCAN+rVV10 single point on a slab, with a search for lower electronic states, 2 runs (96 to 110 atoms): 116 to 178 s each on 16 vCPUs (AMD EPYC).", "optB88-vdW single point on a slab, with a search for lower electronic states, 2 runs (96 to 110 atoms): 31 to 38 s each on 16 vCPUs (AMD EPYC).", "RPBE single point on a slab, with a search for lower electronic states, 2 runs (96 to 110 atoms): 21 to 38 s each on 16 vCPUs (AMD EPYC).", "rev-vdW-DF2 force constants of an adsorbate by finite differences in the DFT code, 3 runs (110 atoms): 412 to 688 s each on 16 vCPUs (AMD EPYC)."]}